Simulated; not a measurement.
{"formula": "Cs3RbF4", "space_group": "I4/mmm", "property": "spin–orbit splittings at the band edges", "method": {"name": "r²SCAN with spin–orbit coupling", "program": "dft", "known_error": "In our tests on 11 semiconductors with no atom heavier than tellurium, r²SCAN's split-off energies were typically 5% under the measured ones (in Carrier and Wei, arXiv:cond-mat/0403409), while its gaps are usually too narrow, and its spin splittings have had only one test against measurement (Sakano et al., arXiv:1205.3005)."}, "notes": ["The bands, and so the gap, were made self-consistent with spin–orbit coupling, with no atom moved.", "The crystal has an inversion, which with time reversal keeps every level twofold, so no band's spins are split.", "Coordinates of k are in the reciprocal axes of the conventional cell.", "The remaining notes are on the crystal's structure and ground state.", "The gap of a halide in r²SCAN is typically 25 to 35% too narrow, by our tests."], "values": {"r²SCAN_gap_without_the_coupling_eV": 6.07, "r²SCAN_gap_with_the_coupling_eV": 6.02, "valence_top_at": "zone-boundary point k = (0, 0, 1)", "conduction_bottom_at": "Γ", "valence_spin_splitting_meV": 0, "valence_spin_splitting_coefficient_α_eV_Å": 0, "conduction_spin_splitting_meV": 0, "conduction_spin_splitting_coefficient_α_eV_Å": 0}, "structure": {"cell": {"a": 5.93, "c": 11.863}, "sites": [["Cs", "2a", 0, 0, 0], ["Cs", "4d", 0, 0.5, 0.25], ["Rb", "2b", 0, 0, 0.5], ["F", "4c", 0, 0.5, 0], ["F", "4e", 0, 0, 0.2621]], "relaxed_in": "r²SCAN", "starting_structure": "a calculated one from the Alexandria database"}, "ground_state": {"method": "r²SCAN", "program": "dft", "energy_above_hull_meV_per_atom": 8, "magnetic_order": "none"}, "notes_on_the_results": {"notes": ["Without the coupling, neither edge is a threefold level that lies clear of the other bands, so no split-off energy is given."]}, "run_times": {"this_property": ["r²SCAN+SOC single point with band energies (8 atoms, 75 k-points, with a search for the band edges over many further k-points): 12 s on 16 vCPUs (Intel Xeon)."]}}